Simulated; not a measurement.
{"formula": "MnPd5Au6", "space_group": "Cmmm", "property": "relaxed structure and formation energy", "method": {"name": "r²SCAN", "program": "dft", "known_error": "On magnetic metals in our tests, it missed measured formation enthalpies by 0.08 eV per atom and volumes by 2% on average. Its competing phases and elements may have used any of our builds. Put on one zero, their energies agreed within 0.13 meV per atom in nine of ten, but about one magnetic run in fifty ended in another state."}, "notes": ["A learned potential took the relaxation's first steps, and DFT finished it. No distortion of lower symmetry was looked for, except any that an order of spins or orbitals brings, so the crystal may be unstable against one.", "The values with spin–orbit coupling rest on a further run, with no atom moved and the spins started along c. All the others leave it out.", "The hull is built from a list of measured and predicted phases of these elements, in the same method. Most of those were relaxed by a learned potential and then loosely by DFT, which in a few left the potential's cell as it was.", "In our tests the cohesive energies of 22 transition metals missed by 0.4 eV per atom on average, and a compound carries its elements' errors in proportion.", "The states at the Fermi level are averaged over about 0.1 eV.", "A label such as Pd1 counts that element's sites, in the structure's order.", "The formation energy is relative to antiferromagnetic δ-Mn (lower in r²SCAN than its usual form), fcc Pd (ferromagnetic in r²SCAN, unlike the real metal; the moments lower that metal by about 10 meV per Pd atom) and fcc Au.", "Our list of phases has no other structure of this formula, so none was compared.", "r²SCAN can give a metal moments that are too large, or that the real one lacks, and can choose the wrong order."], "caution": "Some of these results are doubtful; see the notes after them.", "values": {"formation_energy_eV_per_atom": -0.201, "energy_above_hull_meV_per_atom": 9, "cohesive_energy_eV_per_atom": 3.89, "band_gap_eV": 0.0, "states_at_fermi_level_per_eV_per_atom": 0.38, "unenhanced_sommerfeld_coefficient_mJ_per_K2_per_mol_of_atoms": 0.89, "density_g_per_cm3": 15.14, "volume_Å3_per_atom": 16.16, "magnetic_order": "ferromagnetic", "kind_of_order_is_decided_in_this_method": false, "net_moment_μB_per_formula_unit": 4.93, "formation_energy_with_spin_orbit_eV_per_atom": -0.21, "band_gap_with_spin_orbit_eV": 0.0, "states_at_fermi_level_with_spin_orbit_per_eV_per_atom": 0.38, "dimensions_of_bonding": 3, "is_polar": false, "nearest_neighbours_Å": {"Pd–Au": 2.79, "Mn–Au": 2.82, "Mn–Pd": 2.82}, "neighbours": {"Mn": "4 Pd at 2.82 Å and 8 Au (4 at 2.82 and 4 at 2.83 Å) [cuboctahedron]", "Pd1": "8 Au at 2.83 Å and 4 Pd at 2.85 Å [cuboctahedron]", "Pd2": "8 Au (2 at 2.79, 4 at 2.83 and 2 at 2.86 Å), 2 Mn at 2.82 Å and 2 Pd at 2.93 Å [cuboctahedron]", "Pd3": "8 Au (2 at 2.82, 2 at 2.83 and 4 at 2.84 Å) and 4 Pd (2 at 2.85 and 2 at 2.86 Å) [cuboctahedron]", "Au1": "6 Pd (2 at 2.79, 2 at 2.82 and 2 at 2.83 Å), 2 Mn at 2.83 Å and 4 Au at 2.86 Å [cuboctahedron]", "Au2": "1 Mn at 2.82 Å, 7 Pd (4 at 2.83, 2 at 2.84 and 1 at 2.86 Å) and 4 Au (2 at 2.85 and 2 at 2.86 Å) [cuboctahedron]"}, "lowest_mixture_of_other_formulas": [{"formula": "MnPd3Au2", "space_group": "Cmmm", "share_of_atoms": 0.5, "formation_energy_eV_per_atom": -0.315, "structure_is_by_analogy": true}, {"formula": "Pd4Au7", "space_group": "P-1", "share_of_atoms": 0.333, "formation_energy_eV_per_atom": -0.107, "structure_is_by_analogy": true}, {"formula": "Pd3Au8", "space_group": "C2/m", "share_of_atoms": 0.167, "formation_energy_eV_per_atom": -0.099, "structure_is_from": "Alexandria"}], "energy_above_that_mixture_meV_per_atom": 9}, "structure": {"cell": {"a": 4.044, "b": 12.093, "c": 7.931}, "sites": [["Mn", "2a", 0, 0, 0], ["Pd", "2d", 0, 0, 0.5], ["Pd", "4i", 0, 0.3374, 0], ["Pd", "4j", 0, 0.3337, 0.5], ["Au", "4l", 0, 0.5, 0.2502], ["Au", "8n", 0, 0.1668, 0.2491]], "relaxed_in": "r²SCAN", "before_relaxation": {"source": "a calculated one from the Alexandria database", "space_group": "Cmmm", "cell": {"a": 4.065, "b": 12.185, "c": 8.04}, "sites": [["Mn", "2a", 0, 0, 0], ["Pd", "2d", 0, 0, 0.5], ["Pd", "4i", 0, 0.3382, 0], ["Pd", "4j", 0, 0.3335, 0.5], ["Au", "4l", 0, 0.5, 0.2499], ["Au", "8n", 0, 0.1666, 0.2484]]}}, "notes_on_the_results": {"notes": ["The magnetic order is undecided, since the lowest states are too close to rank with confidence."]}, "run_times": {"relaxation_and_ground_state": ["The learned potential PET-OMat, first guess at the structure, which DFT may not use (12 atoms): 10 s on 4 vCPUs (AMD EPYC).", "r²SCAN single point (12 atoms, 48 k-points, spin-polarised): 20 s on 4 vCPUs (AMD EPYC).", "r²SCAN single point, 12 runs (spin-polarised): from 12 s (12 atoms, 240 k-points, light settings) to 92 s (48 atoms, 72 k-points, light settings) on 16 vCPUs (AMD EPYC), summing to 6.4 min.", "r²SCAN relaxation (12 atoms, 216 k-points, spin-polarised, 6 steps): 24 s on 16 vCPUs (AMD EPYC).", "r²SCAN single point with band energies (12 atoms, 432 k-points, bands at 217 k-points, spin-polarised): 51 s on 16 vCPUs (AMD EPYC).", "r²SCAN single point with density of states (12 atoms, 96 k-points, 768-point k-mesh for the density of states, spin-polarised): 27 s on 16 vCPUs (AMD EPYC).", "r²SCAN+SOC single point with density of states (12 atoms, 96 k-points, 768-point k-mesh for the density of states): 52 s on 16 vCPUs (AMD EPYC).", "Together these used 2.4 vCPU-hours."]}}